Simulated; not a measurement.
{"formula": "Y6GaSe2S3", "space_group": "C2/m", "property": "Bader charges", "method": {"name": "r²SCAN, with Bader's analysis of the density", "program": "our DFT code", "known_error": "In our tests on over 100 crystals, our DFT code's and VASP's mean charges of an element differed by 0.01 e in the median, and by about 0.3 e at most, in perchlorates, where our DFT code's match a calculation with all the electrons."}, "notes": ["A Bader charge is not an oxidation state: in a salt it's usually smaller, and in an alloy it also counts how the atoms share the space.", "Our own script averages the atoms' charges, and gives any maximum of the density on a bond between two like atoms of a non-metal or metalloid to those atoms.", "Electrons between the atoms, as in an electride, count as an atom's unless the density has a maximum there."], "structure": {"cell": {"a": 6.991, "b": 12.072, "c": 6.927, "beta": 109.63}, "sites": [["Y", "4i", 0.236, 0, 0.7424], ["Y", "8j", 0.247, 0.1613, 0.2571], ["Ga", "2a", 0, 0, 0], ["Se", "4g", 0, 0.3339, 0], ["S", "2d", 0, 0.5, 0.5], ["S", "4h", 0, 0.1703, 0.5]], "relaxed_in": "r²SCAN", "starting_structure": "a calculated one from the Alexandria database"}, "values": {"mean_charges_e": {"Y": 1.72, "Ga": -2.2, "Se": -1.56, "S": -1.66}, "mean_basin_volumes_Å3": {"Y": 15.9, "Ga": 33.0, "Se": 31.2, "S": 28.2}}, "ground_state": {"method": "r²SCAN", "program": "our DFT code", "energy_above_hull_meV_per_atom": 10, "magnetic_order": "none"}, "run_times": {"this_property": ["Our DFT code, r²SCAN single point with Bader charges (12 atoms, 288 k-points): 15 s on 16 vCPUs (AMD EPYC)."]}}